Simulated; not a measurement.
{"formula": "CuInS2", "space_group": "P3m1", "property": "band gap", "method": {"name": "HSE06, without phonons or spin–orbit coupling, but for the values that name the coupling", "program": "dft", "known_error": "In our tests HSE06 closed several narrow gaps, of up to 0.3 eV, and an optical one of 0.75 eV. A zero can also be false where the real crystal has a lower symmetry."}, "notes": ["The calculation keeps the crystal's symmetry, so it could miss a gap that needs orbitals or charges to order, or atoms to pair.", "The change that spin–orbit coupling makes to the gap is from HSE06 made self-consistent with it.", "The remaining notes are on the crystal's structure and ground state.", "r²SCAN puts Cu's and Ag's filled d levels too high, so such a compound's gap is typically 0.6 to 1.1 eV too narrow, and can close."], "structure": {"cell": {"a": 3.905, "c": 6.449}, "sites": [["Cu", "1a", 0, 0, 0], ["In", "1b", "1/3", "2/3", 0.4507], ["S", "1a", 0, 0, 0.6334], ["S", "1b", "1/3", "2/3", 0.0779]], "relaxed_in": "r²SCAN", "starting_structure": "a calculated one from the Materials Project"}, "values": {"band_gap_eV": 0.0, "band_gap_with_spin_orbit_eV": 0.0}, "measured": ["Measured on CuInS2 (I-42d): band gap 1.5 eV (optical absorption and thermoreflectance).", "Measured on CuInS2 (chalcopyrite, I-42d): band gap 1.5 eV.", "Measured on CuInS2 (I-42d): band gap 1.53 eV (bulk)."], "ground_state": {"method": "r²SCAN", "program": "dft", "energy_above_hull_meV_per_atom": 84, "band_gap_eV": 0.0, "magnetic_order": "none"}, "notes_on_the_results": {"notes": ["The bands touch, cross or nearly do, so any gap is under 0.05 eV.", "The band edges aren't followed once the gap has closed, so how far the bands overlap or have crossed is unknown.", "With the coupling, the bands touch or nearly do, so any gap is under 0.05 eV.", "The remaining notes are on the crystal's structure and ground state.", "The crystal lies 84 meV per atom above another structure of this formula, a measured one (COD 9009929) in space group I-42d."]}, "run_times": {"this_property": ["HSE06 single point with band energies (4 atoms, 240 k-points, bands at 4 k-points): 21 s on 16 vCPUs (AMD EPYC).", "HSE06 single point (4 atoms, 240 k-points): 9 s on 16 vCPUs (AMD EPYC).", "r²SCAN+SOC single point with band energies (4 atoms, 375 k-points, with a search for the band edges over many further k-points): 13 s on 16 vCPUs (AMD EPYC).", "HSE06+SOC single point with band energies (4 atoms, 240 k-points, bands at 1 k-point): 72 s on 16 vCPUs (AMD EPYC).", "Together these used 31 vCPU-minutes."]}}